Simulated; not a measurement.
{"title": "HF splitting its H–F bond, from starts over Ta and O, on amorphous Ta₂O₅ with 4.7 OH per nm²", "sort": "an etchant's dissociation", "process": "chemical etching, by neutral molecules or atoms in a vacuum, with no ions, light or solvent", "equation": "the surface + HF(g) → F (on 1 Ta) + H (on 1 OH)", "notation": "A star marks an atom that is bound to the rest of the solid, a dot a dangling bond, and (g) one molecule or atom in the gas.", "surface": "amorphous Ta₂O₅ with 4.7 OH per nm².", "molecules": ["HF, hydrogen fluoride"], "series": [{"series": "A molecule parts over two of the surface's atoms (the proton's relay: none; the surface: amorphous Ta₂O₅ with 4.7 OH per nm²; the atoms to which its halves are drawn: Ta and O)", "what_changes": "the etchant", "here": "HF"}, {"series": "A molecule parts over two of the surface's atoms (the etchant: HF; the proton's relay: none; the atoms to which its halves are drawn: a cation and O)", "what_changes": "the surface and its site", "here": "amorphous Ta₂O₅ with 4.7 OH per nm²; Ta and O"}], "method": {"slab": "The slab was cut from a glass that the learned potential PET-MAD-S 1.6 quenched from the melt, and that r²SCAN+rVV10 relaxed to zero stress. Its lower part is held, and carries three split water molecules. That potential placed the water, and annealed the slab, and r²SCAN+rVV10 then chose among several forms. For this record DFT relaxed all but the 49 held atoms of the slab's 102 (Ta₂₄H₁₂O₆₆), in a periodic cell of 11.13 by 11.42 Å at 92° (1.27 nm²) that is 25 Å high. The cell's sides and the held atoms' places were set beforehand, with our DFT code, another plane-wave PAW code.", "dft": "Plane-wave PAW DFT in VASP 6.6.1, with a cutoff of 500 eV, the Γ point alone, Gaussian smearing of 0.01 eV and a dipole correction. Each gas is one molecule in a box, at the same cutoff. The PAW datasets are VASP's F_GW_new, H_GW, O_GW_new and Ta_sv_GW, whose projectors are applied in real space on slabs. Structures were converged on r²SCAN+rVV10's own forces, to 0.03 eV/Å unless a doubt says otherwise, by our optimiser, in which a learned potential only chooses the next point. Each energy is then a single point from a fresh start, with its total moment held at a whole number. Where a closed shell on a slab had orbitals that polarise easily, or a narrow gap, a start with opposed moments was tried too, and a triplet if that won, if the gap was narrow or, in r²SCAN+rVV10, if one atom had filled and empty levels close together. A molecule with a small gap was tried at other total moments. Other methods began from r²SCAN+rVV10's moments, and on a slab kept an open shell's total. The lowest state is given, and that search can miss a lower one. The values in HSE06-D3(BJ), rev-vdW-DF2 and RPBE are such single points on r²SCAN+rVV10's structures, and not those methods' own minima or saddles. RPBE has no dispersion term, so can put a state that dispersion binds, as it does a large adsorbed molecule, far too high. Short launches in RPBE start each run, seed its spins, and print the charges of r²SCAN+rVV10's orbitals, which they then hold still. Their energies and forces, of which VASP can warn, aren't used. HSE06's exact exchange is on VASP's coarser grid (PRECFOCK = Fast), which by an estimate puts about 1% of such cases off by 0.02 to 0.05 eV, or over 10% of a small value.", "search": "Paths were searched with the potential PET-MAD (PET-MAD-S 1.6, learned from r²SCAN without spin), with D3(BJ) added. From 16 choices of reacting atoms it relaxed 179 poses with the bonds half made, tried to climb from 28 of them to saddles, and drove the bonds from 16 other starts, and found 39 paths, repeats included. The choices were of these sorts: over two bonded atoms; over two atoms that aren't bonded. 3 of the lowest paths were then tried in DFT. The record gives one that runs downhill from the gas if there is one, and otherwise the lowest, preferring those without side reactions. Each saddle has a negative curvature in DFT, and was followed down on both sides. A lower path, or another reaction altogether, may exist. Any barrier between the gas and the path's start wasn't searched for in DFT. Beside those counts, a second search from 39 new starts, with another learned potential, offered DFT two further paths. The path that is given came from it. DFT's first path ends with a whole molecule of HF, and has its top at -0.90 eV and its products at -1.05 eV, from the reactants apart in r²SCAN+rVV10. So DFT tried again with up to three other proposals that end in the named product, and the record gives the best of those.", "zero_point_terms": "They are harmonic, from the vibrations of 10 atoms at and around the reacting bonds, with all the others held. DFT's are from central differences of 0.03 Å, which soften the turning of an X–H, so that a free H₂'s or HF's reads up to about 200i cm⁻¹. "}, "known_errors": ["This sort of step hasn't been checked against measurements. Where 17 saddles from the same search were set against experiments, mostly for small molecules on silicon and metals, r²SCAN+rVV10's energy from the gas was off by 0.38 eV on average (70% of their mean size), and too low in 16. These checks, and any counts of repeated searches, are from calculations in our DFT code, another code. The quickest 26 of 28 steps that were searched afresh in both codes had the same sort of outcome, though in one a search found only a part of the path. Their r²SCAN+rVV10 barriers and other energies differed by a mean 0.018 eV (under 2%), and by at most 0.05 eV but for two reaction energies (0.13 and 0.28 eV), whose searches probably found different products. The other 2 weren't compared.", "In a random 44 steps with a whole barrier, a harder search from another seed moved that by a mean 0.04 eV (3%), and lowered no highest saddle by over 0.05 eV, but in two it found only a barrier 0.3 or 0.5 eV (5 or 48%) higher. Of eight with a partial or stray path, it lowered one by 1.05 eV (75% of those barriers' mean). Of 11 with no barrier, it gave a saddle in one. ", "Energies are electronic ones, extrapolated to no smearing, with no zero-point, thermal or entropy terms and no spin–orbit coupling. They hold for this slab and coverage, and the slab's size wasn't varied for this case."], "doubts": ["This is one patch of 1.3 nm² of one glass, whose sites differ from each other and from other patches'.", "Some of these results are doubtful; see the notes after them."], "reacting_bonds": {"mechanism_searched": "The molecule's F is drawn towards Ta, but may end elsewhere. Its H is drawn towards O, but may end elsewhere.", "site_and_mechanism": "over two bonded atoms", "bonds_to_break": ["F103–H104"], "pairs_that_the_search_drew_together": ["Ta72–F103", "O68–H104"]}, "outcome": "One saddle was found on the path. ", "values": [{"quantity": "barrier", "definition": "The energy of the saddle less that of the adsorbed complex. The path itself starts 0.18 eV above the latter, and no barrier between those two was calculated.", "eV": {"r²SCAN+rVV10": 0.49, "HSE06-D3(BJ)": 0.54, "rev-vdW-DF2": 0.57, "RPBE": 0.69}}, {"quantity": "saddle's energy from the gas", "definition": "The energy of the saddle less that of the reactants apart. It's negative where the saddle lies below the gas's level.", "eV": {"r²SCAN+rVV10": -0.56, "HSE06-D3(BJ)": -0.41, "rev-vdW-DF2": -0.44, "RPBE": -0.01}}, {"quantity": "reverse barrier", "definition": "The energy of the saddle less that of the path's end.", "eV": {"r²SCAN+rVV10": 0.19, "HSE06-D3(BJ)": 0.17, "rev-vdW-DF2": 0.17, "RPBE": 0.15}}, {"quantity": "adsorption energy", "definition": "The energy of the adsorbed complex less that of the reactants apart. It's negative where the gas binds, before it reacts. Only places near the reacting sites were searched.", "eV": {"r²SCAN+rVV10": -1.05, "HSE06-D3(BJ)": -0.95, "rev-vdW-DF2": -1.0, "RPBE": -0.7}}, {"quantity": "reaction energy", "definition": "The energy of the path's end less that of the reactants apart. It's negative where the step releases energy. The product is the minimum in which this path ends, and may not be the lowest.", "eV": {"r²SCAN+rVV10": -0.75, "HSE06-D3(BJ)": -0.58, "rev-vdW-DF2": -0.61, "RPBE": -0.16}}, {"quantity": "reaction energy to the lowest product found", "definition": "The energy of the same bond's splitting, to the lowest product of a separate search over sites and conformers, which a learned potential proposed and DFT relaxed. No path to that product was calculated. This case's series take this value. Its route or site: over two bonded atoms. In it O66 is bonded to H104, Ta57 and Ta72; Ta72 is bonded to O82, F103, O68, O56, O63 and O66; F103 is bonded to Ta72; H104 is bonded to O66.", "eV": {"r²SCAN+rVV10": -1.27, "HSE06-D3(BJ)": -1.08, "rev-vdW-DF2": -1.16, "RPBE": -0.86}, "agreement": "The slab's 3 methods with dispersion agree on the sign, and span 0.19 eV, or 15% of r²SCAN+rVV10's value. RPBE, without dispersion, has the same sign as r²SCAN+rVV10."}], "notes": ["No rate is given, since the barrier or the vibrations that were calculated don't support one."], "states": {"about": "All of these are r²SCAN+rVV10's, unless a key names another method. An atom's number is its place in the cell, and a bonded neighbour is any atom within about 1.3 times the sum of the covalent radii, which at a saddle can be a mere contact. Energies count from the surface before the step, with any arriving gas far away. An imaginary wavenumber is from DFT's curvature along a direction that the optimiser's model gave, so its size is roughly a lower limit. Stiff vibrations are the harmonic ones above 1300 cm⁻¹, of the atoms around the reacting bonds alone. A slab's gap and edges are those of the whole thin slab at its k-points, surface states and underside included, so they aren't the material's own. Where a molecule has no bound empty level, its LUMO is a state of its box. The dipole is the whole cell's, and is positive where its positive end is on top. Bader's charges are from VASP's smooth valence density, in basins that critic2 found, and in tests lay up to 0.23 e from those of our DFT code (about 6% of Si's, and 10% of H's). ", "in_order": [{"state": "the surface before the step", "is": "a minimum", "stiff_vibrations_per_cm": [3833], "bonded_neighbours_Å": {"O68": "Ta72 1.90, Ta77 1.90", "Ta72": "O56 1.88, O82 1.89, O68 1.90, O66 1.91, O63 2.05"}, "bader_charges_e": {"O68": -1.16, "Ta72": 2.92}, "gap_eV": {"r²SCAN+rVV10": 3.73, "HSE06-D3(BJ)": 4.8}, "band_edges_from_the_vacuum_eV": {"r²SCAN+rVV10": {"highest_filled": -6.64, "lowest_empty": -2.91}, "HSE06-D3(BJ)": {"highest_filled": -7.42, "lowest_empty": -2.62}}, "dipole_e_Å": 0.36}, {"state": "the arriving gas", "is": "a molecule of HF", "lengths_Å": {"F103–H104": 0.92}, "stiff_vibrations_per_cm": [4055], "bonded_neighbours_Å": {"F103": "H104 0.92", "H104": "F103 0.92"}, "bader_charges_e": {"F103": -0.77, "H104": 0.77}, "homo_lumo_gap_eV": {"r²SCAN+rVV10": 9.72, "HSE06-D3(BJ)": 10.73}}, {"state": "the adsorbed complex", "is": "a minimum off the path, the lowest that was found with the gas whole, which may lie at another site", "energy_eV": -1.05, "lengths_Å": {"F103–H104": 1.0, "H104–O84": 1.42, "F103–H102": 1.89}, "stiff_vibrations_per_cm": [2471, 3826], "bonded_neighbours_Å": {"O84": "Ta83 1.96, Ta77 2.02", "H102": "O100 0.98", "F103": "H104 1.00", "H104": "F103 1.00"}, "bader_charges_e": {"O84": -1.25, "H102": 0.7, "F103": -0.81, "H104": 0.74, "sum over the atoms from the gas": -0.07}, "gap_eV": {"r²SCAN+rVV10": 3.78, "HSE06-D3(BJ)": 4.85}, "dipole_e_Å": 0.11, "other_bonds_since_the_reactants": "O100–H102 formed, and O84–H102 parted"}, {"state": "the path's start", "is": "a minimum", "energy_eV": -0.87, "lengths_Å": {"F103–H104": 0.99, "Ta72–F103": 3.75, "O68–H104": 2.72}}, {"state": "the saddle", "is": "a saddle", "energy_eV": -0.56, "lengths_Å": {"F103–H104": 1.04, "Ta72–F103": 2.48, "O68–H104": 2.37}, "stiff_vibrations_per_cm": [2007, 3809], "bonded_neighbours_Å": {"O68": "Ta77 1.87, Ta72 1.91", "Ta72": "O56 1.89, O82 1.89, O68 1.91, O66 1.93, O63 2.07, F103 2.48", "F103": "H104 1.04, Ta72 2.48", "H104": "F103 1.04"}, "bader_charges_e": {"O68": -1.14, "Ta72": 2.95, "F103": -0.81, "H104": 0.75, "sum over the atoms from the gas": -0.06}, "gap_eV": {"r²SCAN+rVV10": 3.73, "HSE06-D3(BJ)": 4.8}, "dipole_e_Å": 0.42}, {"state": "the path's end", "is": "a minimum", "energy_eV": -0.75, "lengths_Å": {"F103–H104": 1.58, "Ta72–F103": 2.04, "O68–H104": 2.34}, "stiff_vibrations_per_cm": [1352, 2871, 3834], "bonded_neighbours_Å": {"O68": "Ta77 1.84, Ta72 1.97", "Ta72": "O82 1.92, O56 1.93, O66 1.96, O68 1.97, O63 2.08, F103 2.04", "F103": "Ta72 2.04", "H104": "O94 1.01"}, "bader_charges_e": {"O68": -1.13, "Ta72": 3.0, "F103": -0.75, "H104": 0.73, "sum over the atoms from the gas": -0.02}, "gap_eV": {"r²SCAN+rVV10": 3.73, "HSE06-D3(BJ)": 4.8}, "dipole_e_Å": 0.55, "other_bonds_since_the_reactants": "O94–H104 formed"}]}, "structures": {"about": "Positions in Å of the reacting groups and the atoms that hold them, with the vacuum along +z. The minima and saddles are r²SCAN+rVV10's. The slab is periodic in its plane, so two bonded atoms may be printed a cell apart.", "the path's start": "O56 9.42 3.19 14.77; O63 8.32 5.69 15.16; O66 6.24 4.36 15.30; O68 7.28 2.04 16.07; Ta72 7.99 3.80 15.86; Ta77 6.47 0.34 15.96; O82 8.45 4.07 17.64; O94 6.45 0.35 17.96; F103 7.65 2.11 19.19; H104 7.15 1.40 18.72", "the saddle": "O56 9.40 3.31 14.78; O63 8.33 5.70 15.15; O66 6.26 4.44 15.45; O68 7.40 2.01 15.78; Ta72 8.02 3.81 15.96; Ta77 6.48 0.38 15.84; O82 9.00 4.17 17.54; O94 6.41 0.79 17.84; F103 6.68 3.19 17.96; H104 6.53 2.16 17.98", "the path's end": "O56 9.37 3.29 14.79; O63 8.32 5.72 15.16; O66 6.26 4.47 15.47; O68 7.40 2.02 15.74; Ta72 8.03 3.86 16.05; Ta77 6.52 0.40 15.72; O82 9.35 4.35 17.35; O94 6.42 0.89 17.87; F103 7.09 3.38 17.79; H104 6.62 1.88 17.95"}, "notes_on_the_results": {"doubts": ["By the adsorbed complex, O84–H102 parted too. The search didn't ask for that, and the energies include it."]}, "run_times": ["search for the step's paths with the learned potential PET-MAD and D3(BJ) (104 atoms): 2,732 s on 16 vCPUs (AMD EPYC).", "starts for a second search with the learned potential PET-MAD and D3(BJ) (104 atoms): 430 s on 8 vCPUs (AMD EPYC).", "searches for saddles and their ends with a learned potential, and not DFT (104 atoms): 71 s on one shared H100.", "single points on a second search's paths with the learned potential PET-MAD and D3(BJ) (104 atoms): 104 s on 4 vCPUs (Intel Xeon).", "r²SCAN+rVV10 relaxation in VASP, with the learned potential PET-MAD choosing the steps, 9 runs (102 to 104 atoms): 378 to 733 s each on 32 vCPUs (AMD EPYC, Intel Xeon).", "r²SCAN+rVV10 single point in VASP, after a rough start in RPBE, 15 runs (102 to 104 atoms): 260 to 481 s each on 32 vCPUs (AMD EPYC, Intel Xeon).", "r²SCAN+rVV10 relaxation of a molecule in VASP, with the learned potential PET-MAD choosing the steps (2 atoms): 112 s on 8 vCPUs (AMD EPYC).", "r²SCAN+rVV10 single point of a molecule in VASP, after a rough start in RPBE (2 atoms): 94 s on 8 vCPUs (AMD EPYC).", "r²SCAN+rVV10 search for saddles and their ends in VASP, with the learned potential PET-MAD choosing the steps, 2 runs (104 atoms): 4,833 to 6,371 s each on 32 vCPUs (AMD EPYC, Intel Xeon).", "search for the lowest product with the learned potential PET-MAD and D3(BJ) (104 atoms): 490 s on 16 vCPUs (AMD EPYC).", "rev-vdW-DF2 single point in VASP, after a rough start in RPBE, 8 runs (102 to 104 atoms): 262 to 673 s each on 16 vCPUs (AMD EPYC, Intel Xeon).", "RPBE single point in VASP, after a rough start in RPBE, 8 runs (102 to 104 atoms): 275 to 1,400 s each on 16 vCPUs (AMD EPYC, Intel Xeon).", "HSE06-D3(BJ) single point in VASP, after a rough start in RPBE, 8 runs (102 to 104 atoms): 811 to 1,995 s each on 32 vCPUs (AMD EPYC, Intel Xeon).", "rev-vdW-DF2 single point of a molecule in VASP, after a rough start in RPBE (2 atoms): 34 s on 8 vCPUs (AMD EPYC).", "RPBE single point of a molecule in VASP, after a rough start in RPBE (2 atoms): 20 s on 8 vCPUs (AMD EPYC).", "HSE06-D3(BJ) single point of a molecule in VASP, after a rough start in RPBE (2 atoms): 30 s on 8 vCPUs (AMD EPYC).", "r²SCAN+rVV10 force constants by finite differences in VASP, 8 runs (102 to 104 atoms): 5,916 to 10,400 s each on 32 vCPUs (AMD EPYC).", "r²SCAN+rVV10 force constants by finite differences in VASP (2 atoms): 263 s on 8 vCPUs (AMD EPYC)."]}